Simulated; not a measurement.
{"formula": "Y6Sc2Al", "space_group": "P4_2/mnm", "property": "electric field gradients and quadrupole couplings", "method": {"name": "r²SCAN", "program": "dft", "known_error": "In our tests on 74 crystals, none a known magnet or with a U, 83 quadrupole couplings lay typically 10% from the measured ones, but small ones can be far off, and in four salts with nearly degenerate d orbitals Fe's Mössbauer splittings were mostly 1.6 to 3 times too large."}, "notes": ["The gradients are for atoms at rest. Vzz is the tensor's principal value of largest size. A coupling is the size of eQVzz/h, for the isotope's tabulated quadrupole moment Q (Stone, IAEA, INDC(NDS)-0833, 2021). A site's number counts its element's sites in the structure's order.", "The gradients are those of the magnetic state, whose order, uneven filling of the orbitals or slight distortion can give a site a gradient or an asymmetry that the structure's symmetry forbids. Where it makes a site's atoms differ, the largest is given. An NQR line leaves out the hyperfine field of that order, which would split it.", "The remaining notes are on the crystal's structure and ground state.", "r²SCAN can give a metal moments that are too large, or that the real one lacks, and can choose the wrong order."], "caution": "Some of these results are doubtful; see the notes after them.", "structure": {"cell": {"a": 9.998, "c": 5.309}, "sites": [["Y", "4f", 0.379, 0.379, 0], ["Y", "8i", 0.0385, 0.3109, 0], ["Sc", "4g", 0.2864, 0.7136, 0], ["Al", "2a", 0, 0, 0]], "relaxed_in": "r²SCAN", "starting_structure": "a calculated one from the Alexandria database"}, "values": {"sites": {"Y1": {"Vzz_1e21_V_per_m2": -2.85, "asymmetry": 0.87}, "Y2": {"Vzz_1e21_V_per_m2": -1.66, "asymmetry": 0.17}, "Sc": {"Vzz_1e21_V_per_m2": 1.49, "asymmetry": 0.77, "isotope": "45Sc", "quadrupole_coupling_size_MHz": 7.93, "highest_NQR_line_MHz": 1.59}, "Al": {"Vzz_1e21_V_per_m2": -0.27, "asymmetry": 0.62, "Vzz_axis": "at right angles to c", "isotope": "27Al", "quadrupole_coupling_size_MHz": 0.961, "highest_NQR_line_MHz": 0.271}}}, "ground_state": {"method": "r²SCAN", "program": "dft", "energy_above_hull_meV_per_atom": 87, "magnetic_order": "antiferromagnetic"}, "notes_on_the_results": {"notes": ["By Löwdin's projections, Al's p orbital along the axis of Vzz holds 0.91 electrons, and the two across it 0.87 each on average. These counts move charge from anions to cations, so they compare only between sites with like neighbours, and to about 0.03 electron. In our tests an imbalance of under 0.2 electron followed the gradient poorly.", "At Y1, Y2 and Sc, a coarser mesh of k-points may change the gradient by up to a quarter, or by 0.04 × 10²¹ V/m² where it is small.", "Where the asymmetry is near 1, Vzz's sign and axis say little."]}, "run_times": {"this_property": ["r²SCAN single point with electric field gradients, 2 runs (18 atoms, spin-polarised): 82 s (180 k-points) and 1.8 min (350 k-points) on 16 vCPUs (AMD EPYC).", "r²SCAN single point (18 atoms, 180 k-points, spin-polarised): 94 s on 16 vCPUs (AMD EPYC).", "Together these used 75 vCPU-minutes."]}}